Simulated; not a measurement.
{"formula": "Rb2BiWO4(PO4)", "space_group": "Ibca", "property": "large polarons", "method": {"name": "r²SCAN, by Fröhlich's model and Feynman's solution of it, from the band masses, the Born charges and the vibrations at Γ", "program": "dft", "known_error": "In our tests on six simple semiconductors and halides, the electrons' coupling lay within 20% of the value that follows from measurements in five (listed by Devreese, arXiv:cond-mat/0004497) and was half of it in CuCl (whose measured phonon we took from memory), and holes, edges of d or f bands and compounds of Pb, Bi or Po weren't tested."}, "notes": ["Spin–orbit coupling is left out. Where an edge is made of the levels of Bi or W, other than s levels, it can change that carrier's mass severalfold, and the other values change with the mass.", "Masses are in electron masses, at the polar phonons' energy from each band edge, and α is the Fröhlich coupling. The model leaves out short-range forces, which can trap a carrier whatever its α.", "Here k is in the reciprocal vectors of the cell that is given.", "The remaining notes are on the crystal's structure and ground state.", "With spin–orbit coupling a gap in r²SCAN is usually too narrow, so it needn't be nearer the real one than the gap without."], "caution": "The crystal's structure or ground state is in some doubt; see the notes after the results.", "structure": {"cell": {"a": 7.1, "b": 12.523, "c": 20.531}, "sites": [["Rb", "16f", 0.0342, 0.082, 0.1575], ["Bi", "8d", 0.25, 0.3319, 0], ["W", "8e", 0, 0.25, 0.3371], ["P", "8d", 0.25, 0.073, 0], ["O", "16f", 0.0618, 0.1392, 0.7881], ["O", "16f", 0.0813, 0.15, 0.0099], ["O", "16f", 0.2017, 0.2166, 0.3859], ["O", "16f", 0.2245, 0.0007, 0.5593]], "relaxed_in": "r²SCAN", "starting_structure": "a calculated one from the Materials Project"}, "values": {"electron_frohlich_coupling": 8.07, "electron_polaron_binding_meV": null, "electron_polaron_mass_m_e": null, "hole_frohlich_coupling": null, "hole_polaron_binding_meV": null, "hole_polaron_mass_m_e": null, "mean_longitudinal_polar_phonon_meV": 40}, "ground_state": {"method": "r²SCAN", "program": "dft", "energy_above_hull_meV_per_atom": 0, "magnetic_order": "none"}, "notes_on_the_results": {"notes": ["ε∞ is 3.01 and ε₀ is 12.7, and 1/ε∞ − 1/ε₀, as a mean over directions, is 0.251. The longitudinal polar modes that screen most lie between 23 and 122 meV. One mean stands for them only roughly.", "Electrons, at Γ: the conductivity mass is 2.3, and α uses ⟨√m⟩² = 2.7. Summed over the polar modes, α is 8.07, and with a mean phonon of 39 meV the length √(ħ/2mω) is 6.0 Å. The polaron is bound by 387 meV, and its mass is 130. With the band's anisotropy, the coupling adds to the polaron's mass, to first order, as α = 10.24 would in a round band. By direction and band, the masses run from about 1.3 to 21 or more, so one mass stands for them only roughly. The polaron's binding and mass count as no value, since so strongly coupled a carrier may well trap itself and hop, which a large polaron's model doesn't describe.", "Holes, at a point near k = (0.45, 0.03, 0.05): the conductivity mass is 2.8, and α uses ⟨√m⟩² = 6.7. Summed over the polar modes, α is 12.72, and with a mean phonon of 40 meV the length √(ħ/2mω) is 3.8 Å. The polaron is bound by 791 meV, and its mass is 2600. With the band's anisotropy, the coupling adds to the polaron's mass, to first order, as α = 20.38 would in a round band. By direction and band, the masses run from about 1.6 to 220 or more, so one mass stands for them only roughly. The polaron's binding and mass are unsure, since so strongly coupled a carrier may well trap itself and hop, which a large polaron's model doesn't describe. The conductivity mass and the polaron's mass are unsure, since they depend on how the band is interpolated and averaged between the calculated directions. None of these numbers for the holes counts as a value, since in some directions their band turns back short of the energy at which its mass is fitted, so that the fitted masses jump from one direction to the next.", "Each band within 0.12 eV of an edge is calculated out to 0.4 Å⁻¹ from it, and interpolated smoothly between the calculated directions. The conductivity mass is from the carriers' mean squared speed in those bands, by Boltzmann's weights. Their kT is set to two fifths of the phonons' energy, so that a parabolic band's current would be carried at that energy.", "For the coupling and the range of masses, a band is taken as a parabola in each direction, which understates α and the polaron's mass where it flattens further out. Where it doesn't reach the phonons' energy, the parabola is fitted where it comes nearest to that, and is rough. In the coupling, a split-off band counts by its Boltzmann factor at 300 K, or is left out if it's over 0.04 eV away and flat in some direction. A polaron's mass is the conductivity mass times the factor that Feynman's whole solution gives for the ellipsoid that best fits its band.", "The remaining notes are on the crystal's structure and ground state.", "The ground state's band edges weren't searched for again with spin–orbit coupling, so its gap with that may be too wide.", "Without spin–orbit coupling, a wide gap in r²SCAN of an oxide of Bi is typically within about 10% of the measured edge of absorption."]}, "run_times": {"this_property": ["r²SCAN DFPT Γ-point phonons, permittivity and Born charges with their ground state (52 atoms, 16 k-points, further k-points of its own for the field's response): 5.4 min on 16 vCPUs (Intel Xeon).", "r²SCAN single point with band energies, 3 runs (52 atoms, 16 k-points): from 7 s (bands at 1 k-point) to 2.3 min (bands at 393 k-points) on 16 vCPUs (AMD EPYC), summing to 2.9 min.", "Together these used 2.2 vCPU-hours."]}}